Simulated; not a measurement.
{"formula": "Na2Ni(SO4)2·4H2O", "space_group": "P2_1/c", "property": "relaxed structure and formation energy", "method": {"name": "r²SCAN+U (U = 2.4 eV on Ni)", "program": "dft", "known_error": "On oxides and halides with a U in our tests, it missed measured formation enthalpies by 0.03 eV per atom and volumes by 1% on average. Its competing phases and elements may have used any of our builds. Put on one zero, their energies agreed within 0.13 meV per atom in nine of ten, but about one magnetic run in fifty ended in another state."}, "notes": ["The hull is built from a list of measured and predicted phases of these elements, in the same method. Most of those were relaxed by a learned potential and then loosely by DFT, which in a few left the potential's cell as it was.", "The energies of the metals with a U, and of O₂, F₂ and Cl₂, each have a shift that is fitted to measured formation enthalpies.", "The formation energy leaves out zero-point energy, which matters with so much hydrogen.", "A label such as H1 counts that element's sites, in the structure's order.", "The formation energy is relative to bcc Na, Ni's fitted energy, H₂ molecules, orthorhombic S₈ and O₂'s fitted energy.", "Our list of phases has no other structure of this formula, so none was compared.", "In our tests on oxides of divalent Mn or Ni, the gap in r²SCAN with a U was mostly too narrow, by up to 1.8 eV.", "r²SCAN+U can choose the wrong magnetic order, or give one to a crystal that really has none."], "caution": "Some of these results are doubtful; see the notes after them.", "values": {"formation_energy_eV_per_atom": -1.489, "energy_above_hull_meV_per_atom": 0, "band_gap_eV": 4.75, "gap_is_direct": false, "least_direct_gap_eV": 4.82, "density_g_per_cm3": 2.53, "volume_Å3_per_atom": 9.68, "magnetic_order": "ferromagnetic", "kind_of_order_is_decided_in_this_method": false, "net_moment_μB_per_formula_unit": 2.0, "dimensions_of_bonding": 3, "is_polar": false, "nearest_neighbours_Å": {"H–O": 0.98, "S–O": 1.47, "Ni–O": 2.05, "Na–O": 2.35}, "neighbours": {"Na": "6 O at 2.35 to 2.54 Å [NaO₆ octahedron, angles 75 to 112°]", "Ni": "6 O (2 at 2.05 and 4 at 2.08 Å) [NiO₆ octahedron]", "H1 and H4": "1 O at 0.98 Å, facing 1 O at 1.85 to 1.90 Å (O–H···O 158 to 162°)", "H2 and H3": "1 O at 0.98 to 0.99 Å, facing 1 O at 1.73 Å (O–H···O 166 to 170°)", "S": "4 O at 1.47 to 1.50 Å", "O1 and O2": "2 H at 0.98 to 0.99 Å (103 to 107° apart), 1 Ni at 2.05 to 2.08 Å and 1 Na at 2.39 to 2.54 Å", "O3": "1 S at 1.47 Å and 2 Na at 2.35 and 2.39 Å", "O4": "1 S at 1.48 Å and 1 Ni at 2.08 Å (S–O–Ni 135°)", "O5 and O6": "1 S at 1.49 to 1.50 Å and 1 Na at 2.39 to 2.40 Å"}, "shortest_distances_of_other_pairs_Å": {"Na–Na": 3.68, "Na–Ni": 3.9}, "lowest_mixture_of_other_formulas": [{"formula": "NiSO4·6H2O", "space_group": "P4_32_12", "share_of_atoms": 0.576, "formation_energy_eV_per_atom": -1.221}, {"formula": "Na2SO4", "space_group": "Fddd", "share_of_atoms": 0.28, "formation_energy_eV_per_atom": -2.054, "structure_is_from": "the Materials Project"}, {"formula": "NiSO4·H2O", "space_group": "C2/c", "share_of_atoms": 0.144, "formation_energy_eV_per_atom": -1.419, "structure_is_from": "the Materials Project"}], "energy_above_that_mixture_meV_per_atom": -6}, "measured": ["Measured at 294 K: a = 5.528 Å, b = 8.189 Å, c = 11.034 Å and β = 100.47° (Acta Crystallographica E, 2006; COD 2210317). The relaxed volume is 1.4% smaller. In the measured cell, the relaxed fractional coordinates put every atom but H within 0.08 Å of its measured place, and every H within 0.26 Å. A measured place of H is often rough, above all where it was found with X-rays, which hardly see H and put it too near the atom that it is bonded to.", "Measured: density 2.43 g/cm³ (nickelblödite).", "Measured: volume 9.82 Å³/atom (294 K, diffraction)."], "structure": {"cell": {"a": 5.468, "b": 8.162, "c": 11.006, "beta": 99.78}, "sites": [["Na", "4e", 0.1215, 0.0726, 0.3637], ["Ni", "2a", 0, 0, 0], ["H", "4e", 0.2361, 0.7249, 0.0122], ["H", "4e", 0.2208, 0.6364, 0.3432], ["H", "4e", 0.2308, 0.0551, 0.8202], ["H", "4e", 0.3233, 0.6925, 0.637], ["S", "4e", 0.3771, 0.2146, 0.6365], ["O", "4e", 0.1211, 0.5354, 0.336], ["O", "4e", 0.1736, 0.7126, 0.5764], ["O", "4e", 0.2113, 0.0846, 0.5796], ["O", "4e", 0.3207, 0.1272, 0.0718], ["O", "4e", 0.3571, 0.2314, 0.7696], ["O", "4e", 0.3589, 0.6737, 0.87]], "relaxed_in": "r²SCAN+U (U = 2.4 eV on Ni)", "before_relaxation": {"source": "a measured one from the Crystallography Open Database", "space_group": "P2_1/c", "cell": {"a": 5.528, "b": 8.189, "c": 11.034, "beta": 100.47}, "sites": [["Na", "4e", 0.1286, 0.0693, 0.3618], ["Ni", "2a", 0, 0, 0], ["H", "4e", 0.208, 0.723, 0.028], ["H", "4e", 0.21, 0.6225, 0.349], ["H", "4e", 0.221, 0.039, 0.826], ["H", "4e", 0.299, 0.707, 0.6364], ["S", "4e", 0.3701, 0.2136, 0.6365], ["O", "4e", 0.1253, 0.5366, 0.3393], ["O", "4e", 0.1722, 0.7099, 0.5807], ["O", "4e", 0.2051, 0.0857, 0.5792], ["O", "4e", 0.3146, 0.1294, 0.0714], ["O", "4e", 0.3493, 0.2317, 0.7675], ["O", "4e", 0.3712, 0.6726, 0.869]]}}, "notes_on_the_results": {"notes": ["DFT reaches this structure both by itself and after a learned potential has taken the relaxation's first steps. No distortion of lower symmetry was looked for, except any that an order of spins or orbitals brings, so the crystal may be unstable against one.", "The lowest orders that were compared lie within 1 meV per magnetic atom of each other, so in this method the crystal would order only below about 10 K, if at all, unless other pairs of spins couple more strongly.", "Through its 6 O, Na shares an edge with 1 Na, and corners with 2 Ni and 4 S. Through its 6 O, Ni shares corners with 4 Na and 2 S. Through its 4 O, S shares corners with 4 Na and 1 Ni.", "The relaxed crystal is itself among the listed phases, one from the Materials Project, and the Materials Project or the COD lists a sample in its space group.", "The magnetic order is undecided, since the lowest states are too close to rank with confidence.", "Occupations of the d shells' natural orbitals, out of 1 for each spin, with U = 2.4 eV on Ni: Ni, majority 1.00 × 5 and minority 1.00 × 3, 0.13, 0.11.", "The band gap runs from the top of the valence bands at the zone-boundary point k = (0.5, 0.5, −0.5) in the majority spin to the bottom of the conduction bands at the zone-boundary point k = (0.5, 0, 0) in the other. The least direct gap within one spin lies at the zone-boundary point k = (0.5, 0, 0). Here k is in the reciprocal axes of the conventional cell."]}, "run_times": {"relaxation_and_ground_state": ["The learned potential PET-OMat, first guess at the structure, which DFT may not use (50 atoms): 19 s on 4 vCPUs (AMD EPYC).", "r²SCAN+U single point, 13 runs: from 9 s (50 atoms, 24 k-points, light settings) to 47 s (50 atoms, 90 k-points, spin-polarised) on 16 vCPUs (AMD EPYC), summing to 4.7 min.", "r²SCAN+U relaxation, 2 runs (50 atoms, spin-polarised, 7 steps): 25 s (16 k-points) and 30 s (24 k-points) on 16 vCPUs (AMD EPYC).", "r²SCAN+U single point with band energies, 3 runs (50 atoms, 90 k-points, spin-polarised): from 38 s (bands at 11 k-points) to 76 s (bands at 76 k-points) on 16 vCPUs (AMD EPYC), summing to 3.0 min.", "Together these used 2.3 vCPU-hours."]}}